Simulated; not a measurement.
{"formula": "PdPt2Zn", "space_group": "Cmmm", "property": "Bader charges", "method": {"name": "r²SCAN, with Bader's analysis of the density", "program": "our DFT code", "known_error": "In our tests on over 100 crystals, our DFT code's and VASP's mean charges of an element differed by 0.01 e in the median, and by about 0.3 e at most, in perchlorates, where our DFT code's match a calculation with all the electrons."}, "notes": ["A Bader charge is not an oxidation state: in a salt it's usually smaller, and in an alloy it also counts how the atoms share the space.", "Our own script averages the atoms' charges, and gives any maximum of the density on a bond between two like atoms of a non-metal or metalloid to those atoms.", "Electrons between the atoms, as in an electride, count as an atom's unless the density has a maximum there.", "The values leave out spin–orbit coupling."], "values": {"mean_charges_e": {"Pd": 0.06, "Pt": -0.38, "Zn": 0.71}, "mean_basin_volumes_Å3": {"Pd": 13.9, "Pt": 17.2, "Zn": 10.3}}, "structure": {"cell": {"a": 5.558, "b": 7.499, "c": 2.813}, "sites": [["Pd", "2a", 0, 0, 0], ["Pt", "4f", 0.25, 0.25, 0.5], ["Zn", "2b", 0.5, 0, 0]], "relaxed_in": "r²SCAN", "starting_structure": "a calculated one, made by putting other elements into a structure from the Materials Project or the Crystallography Open Database and relaxing it with the learned potential PET-OMat"}, "ground_state": {"method": "r²SCAN", "program": "our DFT code", "energy_above_hull_meV_per_atom": 20, "magnetic_order": "none"}, "run_times": {"this_property": ["Our DFT code, r²SCAN single point with Bader charges (4 atoms, 3,456 k-points): 35 s on 4 vCPUs (AMD EPYC)."]}}